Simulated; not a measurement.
{"formula": "Mg2Pt3Zn", "space_group": "Cmmm", "property": "electric field gradients and quadrupole couplings", "method": {"name": "r²SCAN", "program": "dft", "known_error": "These runs use's own PAW data, which differ from the ground state's."}, "notes": ["The gradients are for atoms at rest. Vzz is the tensor's principal value of largest size. A coupling is the size of eQVzz/h, for the isotope's tabulated quadrupole moment Q (Stone, IAEA, INDC(NDS)-0833, 2021). A site's number counts its element's sites in the structure's order.", "Spin–orbit coupling is left out, which can move the gradients at and beside Pt. In our tests it moved some heavy elements' by next to nothing, and Bi's in Bi₂Se₃ by over half."], "caution": "Some of these results are doubtful; see the notes after them.", "structure": {"cell": {"a": 4.149, "b": 12.446, "c": 6.962}, "sites": [["Mg", "2a", 0, 0, 0], ["Mg", "2d", 0, 0, 0.5], ["Mg", "4i", 0, 0.3334, 0], ["Pt", "4l", 0, 0.5, 0.2553], ["Pt", "8n", 0, 0.1684, 0.2593], ["Zn", "4j", 0, 0.3343, 0.5]], "relaxed_in": "r²SCAN", "starting_structure": "a calculated one from the Alexandria database"}, "values": {"sites": {"Mg1": {"Vzz_1e21_V_per_m2": -0.75, "asymmetry": 0.12, "isotope": "25Mg", "quadrupole_coupling_size_MHz": 3.62, "highest_NQR_line_MHz": 1.08}, "Mg2": {"Vzz_1e21_V_per_m2": -0.77, "asymmetry": 0.06, "isotope": "25Mg", "quadrupole_coupling_size_MHz": 3.73, "highest_NQR_line_MHz": 1.12}, "Mg3": {"Vzz_1e21_V_per_m2": -0.59, "asymmetry": 0.08, "isotope": "25Mg", "quadrupole_coupling_size_MHz": 2.82, "highest_NQR_line_MHz": 0.844}, "Pt1": {"Vzz_1e21_V_per_m2": 19.8, "asymmetry": 0.14, "Vzz_axis": "along c"}, "Pt2": {"Vzz_1e21_V_per_m2": 19.1, "asymmetry": 0.07, "Vzz_axis": "along c"}, "Zn": {"Vzz_1e21_V_per_m2": -2.1, "asymmetry": 0.04, "isotope": "67Zn", "quadrupole_coupling_size_MHz": 6.21, "highest_NQR_line_MHz": 1.86}}}, "ground_state": {"method": "r²SCAN", "program": "dft", "energy_above_hull_meV_per_atom": 2, "magnetic_order": "none"}, "notes_on_the_results": {"notes": ["At Pt1, a coarser mesh of k-points changes the gradient by 7%.", "At Pt2, a coarser mesh of k-points changes the gradient by 7%.", "By Löwdin's projections in the DFT code, Pt1's d orbitals hold 9.39 electrons, and dxy + dx²−y² − (dxz + dyz)/2 − dz² is −0.07, with z along the axis of Vzz; Pt2's d orbitals hold 9.37 electrons, and dxy + dx²−y² − (dxz + dyz)/2 − dz² is −0.07, with z along the axis of Vzz. These counts move charge from anions to cations, so they compare only between sites with like neighbours, and to about 0.03 electron. A positive imbalance makes Vzz more positive, but uneven p orbitals, which aren't counted, often outweigh it.", "The gradient at Pt1 and Pt2 is what is left of large parts that cancel.", "At Mg1, Mg2, Mg3 and Zn, a coarser mesh of k-points may change the gradient by up to a quarter, or by 0.04 × 10²¹ V/m² where it is small.", "We haven't compared a gradient at Pt1 and Pt2 with measurement, so the known error doesn't cover it."]}, "run_times": {"this_property": ["r²SCAN single point with electric field gradients (12 atoms, 1,050 k-points): 1.8 min on 4 vCPUs (Intel Xeon).", "r²SCAN single point with electric field gradients on a coarser k-mesh as a check (12 atoms, 480 k-points): 25 s on 4 vCPUs (Intel Xeon).", "r²SCAN single point (12 atoms, 480 k-points): 48 s on 4 vCPUs (AMD EPYC).", "Together these used 12 vCPU-minutes."]}}